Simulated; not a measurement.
{"formula": "Dy3Fe2Si3", "space_group": "Cmcm", "property": "magnetic moments under pressure", "method": {"name": "r²SCAN, from cells of slightly less and more volume with the shape and atoms relaxed, at 0 K", "program": "our DFT code", "known_error": "In our tests of r²SCAN on three strongly magnetic metals, the net moment's fall with pressure was within 12% of the measured one in two of them, but three times too small in YFe₂, and in 29 crystals whose d ln m/d ln V was 1 or more, another meta-GGA found no magnetic order in half, and typically differed by a factor of two in the rest; none of those tests used our PAW files with 4f in the core."}, "notes": ["The remaining notes are on the crystal's structure and ground state.", "Dy is calculated as trivalent, with its 4f electrons held in the core, so their moment and levels are left out. Its PAW file is pslibrary's, regenerated with an added f projector that was set by agreement with VASP.", "r²SCAN puts the magnetic metals Cr, Fe and Co too low in energy beside many of their compounds, so one that has been made can seem unstable, most of all where that element is among its competing phases.", "r²SCAN can give a metal moments that are too large, or that the real one lacks, and can choose the wrong order."], "caution": "The crystal's structure or ground state is in some doubt; see the notes after the results.", "structure": {"cell": {"a": 4.134, "b": 10.493, "c": 13.792}, "sites": [["Dy", "4c", 0, 0.1332, 0.25], ["Dy", "8f", 0, 0.4185, 0.1125], ["Fe", "8f", 0, 0.2858, 0.5833], ["Si", "4c", 0, 0.8263, 0.25], ["Si", "8f", 0, 0.1194, 0.0399]], "relaxed_in": "r²SCAN", "starting_structure": "a calculated one from the Materials Project"}, "values": {"log_moment_slope_with_log_volume": 1.12, "hydrostatic_bulk_modulus_GPa": 91.7}, "ground_state": {"method": "r²SCAN", "program": "our DFT code", "energy_above_hull_meV_per_atom": 34, "magnetic_order_without_4f_moments": "antiferromagnetic"}, "notes_on_the_results": {"notes": ["With 2% less and more volume (steps of 0.02 in ln V), and the shape and atoms relaxed, in the same magnetic order, the pressure changes by +1.93 and −1.73 GPa, which is a bulk modulus of 91.7 GPa. Each 1% of volume changes a by 0.25%, b by 0.46% and c by 0.30%.", "The integral of the spin density's size, which is 0.78 μB per atom, changes by −2.36% when squeezed and by +2.12% when stretched, so d ln m/d ln V is 1.12.", "The remaining notes are on the crystal's structure and ground state.", "In its magnetic order, a distortion shifts atoms by up to 0.02 Å, which is averaged out in the structure that is given."]}, "run_times": {"this_property": ["Our DFT code, r²SCAN relaxation in a fixed cell, 9 runs (32 atoms, 162 k-points, spin-polarised): from 2.6 min (4 steps) to 5.6 min (6 steps) on 16 vCPUs (AMD EPYC), summing to 33 min."]}}